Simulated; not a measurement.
{"formula": "ScPtGe", "space_group": "Pnma", "property": "phonon-limited electrical resistivity", "method": {"name": "Harmonic phonons and their coupling to the electrons by linear response in PBEsol, with spin–orbit coupling, and then the Boltzmann equation, whose result our own script scales to the converged plasma energy", "program": "dft", "known_error": "In our tests on 16 heavy metals it gave 0.6 to 1.3 times the measured resistivities, and typically 0.85 times."}, "notes": ["The mesh of phonons stands for a supercell 11 Å wide. The electrons' smearing of 0.4 eV, with which the phonons were calculated, can hide a weak charge-density wave. For the sums over the Fermi surface, the phonons and their coupling were interpolated onto a much denser mesh.", "The resistivity that is given without an axis is the inverse of the conductivity's mean over directions, the mean free path is a mean too, and the plasma energy a root mean square.", "The mean free path isn't scaled to the converged plasma energy, and its convergence with the mesh for the Fermi surface wasn't checked. With an eighth of the points on the mesh for the Fermi surface, the resistivity comes out within 1%, and the wire's differs by under 1%. The full mesh's density of states is within 3% of the converged one. The phonons' own mesh wasn't refined. At q = (0, 0, 0.5), q = (0, 0.5, 0.5), q = (0.5, 0, 0.5) and q = (0.5, 0.5, 0.5) in the reciprocal axes of the cell that is given, where a distortion would double the primitive cell, the phonons are merely interpolated, so an instability there could be missed.", "In our tests on 19 superconductors, which were without spin–orbit coupling, λ in PBEsol missed the value inferred from experiment by a factor of 1.4 on average.", "It's in PBEsol since we don't run r²SCAN's linear response with spin–orbit coupling."], "caution": "Some of these results are doubtful; see the notes after them.", "values": {"resistivity_300K_microohm_cm": 40, "resistivity_by_axis_300K_microohm_cm": {"a": 50, "b": 26, "c": 59}, "resistivity_rise_300K_percent_per_K": 0.35, "resistivity_77K_microohm_cm": 7.1, "resistivity_of_8nm_wire_along_best_of_three_axes_300K_microohm_cm": 38, "current_weighted_mean_free_path_300K_nm": 5.1, "drude_lifetime_300K_fs": 9.6, "electronic_thermal_conductivity_by_wiedemann_franz_300K_W_per_m_K": 19, "plasma_energy_eV": 3.6, "plasma_energy_by_axis_eV": {"a": 3.3, "b": 4.4, "c": 2.9}, "root_mean_square_fermi_speed_1e6_m_per_s": 0.47, "states_of_both_spins_at_fermi_level_per_eV_per_atom": 0.38, "electron_phonon_coupling_lambda": 0.44, "transport_electron_phonon_coupling": 0.44, "phonon_energy_below_which_half_of_the_transport_coupling_lies_meV": 13, "phonon_energy_below_which_half_of_the_resistivity_at_77K_lies_meV": 9.8}, "structure": {"cell": {"a": 6.64, "b": 4.219, "c": 7.435}, "sites": [["Sc", "4c", 0.0016, 0.25, 0.2038], ["Pt", "4c", 0.2943, 0.25, 0.9167], ["Ge", "4c", 0.1943, 0.25, 0.5927]], "relaxed_in": "r²SCAN", "starting_structure": "a calculated one from the Materials Project"}, "ground_state": {"method": "r²SCAN", "program": "dft", "energy_above_hull_meV_per_atom": 0, "magnetic_order": "none"}, "notes_on_the_results": {"notes": ["The values aren't for the structure given, but for the one to which it relaxes again in PBEsol without spin–orbit coupling, where its volume is 2.0% smaller.", "In μΩ cm, the resistivity is 1207 times the transport coupling, λ_tr, over the square of the plasma energy in eV, times 0.97 for how fully 300 K excites the phonons, and times 0.99 for the rest: the current favours the states that scatter least, and the bands change within kT of the Fermi level. The rise with temperature and the value at 77 K are by Ziman's formula, which at 77 K lay 10 to 80% above the full Boltzmann equation in our tests.", "The wire is a square one along b, the best of three directions at right angles, whose walls scatter every electron diffusely. Wires in other directions may differ: in our two tests on cubic metals, they gave up to 7% more in NiAl, and about twice as much in ReO₃.", "The remaining notes are on the crystal's structure and ground state.", "Learned potentials relaxed some other structures of this formula and put them higher, and DFT didn't calculate them, so one may still be lower."]}, "run_times": {"this_property": ["PBEsol single point, 2 runs (12 atoms): 8 s (54 k-points) and 31 s (432 k-points) on 4 vCPUs (Intel Xeon).", "PBEsol relaxation (12 atoms, 200 k-points, 6 steps): 8 s on 16 vCPUs (AMD EPYC).", "PBEsol+SOC DFPT electron–phonon coupling with its ground state, Boltzmann resistivity and Eliashberg equations (12 atoms, 216 k-points, 8-point q-mesh, 4,096-point fine k- and q-mesh): 5.3 h on 60 vCPUs (Intel Xeon).", "Together these used 320 vCPU-hours."]}}